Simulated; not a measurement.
{"material": "amorphous La₅₅Al₄₅ oxynitride with 27% N", "family": "amorphous high-κ oxides", "design": {"base": "Al", "second": "La", "second_percent": 55, "third": null, "third_percent": 0, "fourth": null, "fourth_percent": 0, "nitrogen": 27}, "nominal_atomic_percent": {"Al": 19.38, "La": 23.69, "N": 15.37, "O": 41.56}, "method": "One cell of this glass, which learned potentials quenched from the melt and DFT then relaxed. One cell's values scatter about the glass's. Springs kept the hot anions from pairing. So fast a quench leaves more disorder than a real glass has, and the composition may really crystallise or unmix. VASP then calculated the cells in r²SCAN+rVV10 at one k-point, without spin. A cell counts as relaxed if no force is over 0.15 eV/Å. A learned potential proposes how the ions follow a strain or a field, and directions in which it slides are pinned. That can leave one cell's modulus a fifth too high. The moduli are Voigt's averages, an upper bound. Neighbours are counted within 1.32 times the cation's usual distance to its three nearest anions, and their means are over the cations. The mean bond length averages each kind of bond's median. The formation energy is from the elements' crystals and molecules, whose runs had their own cutoff and k-meshes, with no correction. The electrons' responses are plain r²SCAN's. The spectrum is of independent electrons on a finer mesh, with the empty bands raised by HSE06's shift. Tauc's line is fitted where α is 30,000 to 200,000 per cm, and no gap is given where it ends well below the cells' lowest transitions. The index is at 633 nm, from ε∞ in a finite field, with that spectrum's dispersion.", "check_against_measurements": {"summary": "Against measurements on dense films and bulk glasses of oxides and oxynitrides, this method's mean error, and its root-mean-square error in a change, were: density 1% low and 5% (45 cases); Young's modulus 18% low and 21% (29 cases); index 1% high and 3% (34 cases); dielectric constant κ 3% low and 37% (76 cases); Tauc gap 13% low and 23% (31 cases, and 1 with no value). Over amorphous materials of all sorts, they were 1% high and 2% for 50 bond lengths, and 1% high and 13% for 53 coordination numbers. No formation energy or thermal conductivity was compared.", "properties": {"density": {"bar": "met", "least_change_taken_as_resolved": "12%"}, "Young's modulus": {"bar": "missed, with an error in a change of 21% (23% among films), against a bar of 11% and 64% for predicting no change", "least_change_taken_as_resolved": "26%"}, "refractive index": {"bar": "missed, with an error in a change of 4.1% among films, against a bar of 3.5% and 19% for predicting no change", "least_change_taken_as_resolved": "7%"}, "dielectric constant κ": {"bar": "missed, with an error in a change of 37% (45% among films), against a bar of 15% and 90% for predicting no change", "least_change_taken_as_resolved": "57%"}, "Tauc gap": {"bar": "missed, with an error in a change of 23%, against a bar of 9% and 39% for predicting no change", "least_change_taken_as_resolved": "26%"}, "mean bond length": {"bar": "missed, with an error in a change of 2.7% among films, against a bar of 2% and 22% for predicting no change", "least_change_taken_as_resolved": "4%"}, "mean coordination number": {"bar": "missed, with an error in a change of 13% (15% among films), against a bar of 10% and 69% for predicting no change", "least_change_taken_as_resolved": "17%"}}}, "known_limit": "In the comparison with measurements, five of nine films with much La or Zr had a calculated κ of 1.6 to 1.8 times the measured one, though two of LaLuO₃ had a third too little. So a rise in κ that comes from adding either may not be real.", "atoms_in_the_cell": {"Al": 19, "La": 24, "N": 15, "O": 42}, "density_g_per_cm3": 5.205, "youngs_modulus_gpa": 96.609, "mean_coordination": 5.419, "mean_bond_length_angstrom": 2.278, "formation_energy_ev_per_atom": -2.929, "bulk_modulus_gpa": 94.093, "shear_modulus_gpa": 36.35, "failures": [], "structure_from_the_learned_potential": {"cubic_cell_side_angstrom": 11.473, "positions_angstrom": {"Al": [[4.677, 8.568, 2.874], [11.465, 0.989, 11.067], [4.641, 4.478, 5.42], [7.689, 8.166, 8.498], [8.095, 1.447, 4.833], [9.529, 5.522, 10.752], [9.984, 7.147, 8.239], [5.168, 11.162, 4.981], [9.018, 8.32, 11.291], [0.429, 9.487, 6.854], [3.177, 10.803, 7.614], [11.083, 9.638, 9.603], [11.024, 11.029, 3.954], [10.495, 6.766, 1.449], [7.469, 6.445, 2.098], [2.87, 8.338, 9.269], [0.37, 0.857, 8.09], [5.669, 10.338, 8.183], [10.982, 10.028, 1.106]], "La": [[8.25, 0.188, 10.792], [7.786, 10.215, 2.916], [1.008, 3.445, 0.943], [9.07, 3.447, 1.69], [9.387, 3.234, 8.502], [5.137, 5.664, 8.404], [6.437, 3.235, 11.036], [6.053, 2.213, 7.462], [2.038, 8.132, 1.189], [5.713, 2.413, 3.056], [1.598, 5.39, 3.531], [4.511, 5.477, 1.734], [10.372, 7.459, 4.799], [8.984, 10.666, 6.639], [6.722, 7.942, 5.431], [7.901, 4.802, 5.627], [1.194, 6.15, 10.22], [5.592, 8.846, 11.218], [10.82, 2.67, 4.76], [0.956, 4.806, 7.088], [2.638, 0.203, 2.113], [2.906, 2.24, 9.743], [2.547, 1.755, 5.75], [3.257, 7.746, 5.768]], "N": [[4.788, 11.436, 6.859], [9.326, 8.504, 9.457], [11.048, 10.652, 7.982], [1.144, 8.592, 9.816], [6.741, 0.427, 4.276], [10.437, 5.633, 9.132], [7.016, 9.443, 7.382], [0.029, 7.028, 2.877], [1.731, 1.326, 0.212], [5.049, 9.377, 4.469], [2.212, 0.789, 8.027], [5.203, 6.124, 6.056], [10.647, 10.835, 11.002], [8.744, 6.658, 0.679], [6.036, 7.618, 2.036]], "O": [[6.218, 10.765, 9.83], [4.045, 4.401, 3.739], [7.933, 9.56, 0.472], [1.105, 10.075, 1.826], [6.458, 7.384, 9.498], [7.604, 1.867, 9.357], [11.171, 1.738, 9.481], [0.872, 0.744, 3.873], [3.605, 7.609, 10.778], [8.459, 7.061, 7.244], [7.219, 4.292, 7.778], [8.418, 2.927, 3.925], [8.212, 6.42, 3.764], [2.178, 9.626, 6.729], [10.201, 4.643, 6.102], [8.587, 9.188, 4.768], [10.09, 10.47, 2.536], [11.243, 3.85, 2.791], [11.138, 7.886, 7.12], [9.609, 0.485, 4.606], [1.427, 3.683, 5.126], [3.975, 9.632, 1.574], [6.837, 4.749, 1.784], [11.266, 9.794, 5.201], [2.241, 5.552, 0.989], [10.705, 8.343, 0.571], [3.01, 6.929, 8.14], [4.537, 3.094, 1.057], [8.637, 4.041, 10.749], [3.769, 3.575, 6.694], [3.332, 7.363, 3.124], [10.964, 5.356, 0.382], [0.056, 2.136, 6.896], [4.953, 3.348, 9.321], [1.793, 4.166, 9.35], [6.04, 3.361, 5.245], [10.507, 2.091, 0.626], [4.016, 9.624, 8.732], [1.395, 6.47, 5.505], [8.302, 1.737, 6.563], [7.396, 1.64, 1.075], [4.022, 0.849, 4.062]]}}, "structure_relaxed_by_dft": {"cubic_cell_side_angstrom": 11.469, "positions_angstrom": {"Al": [[4.675, 8.572, 2.853], [11.459, 0.969, 11.056], [4.634, 4.492, 5.412], [7.682, 8.163, 8.475], [8.101, 1.457, 4.857], [9.501, 5.528, 10.767], [9.969, 7.133, 8.224], [5.151, 11.165, 4.99], [9.008, 8.327, 11.283], [0.425, 9.467, 6.849], [3.167, 10.78, 7.626], [11.085, 9.61, 9.598], [11.024, 11.029, 3.964], [10.461, 6.77, 1.46], [7.456, 6.441, 2.078], [2.875, 8.293, 9.259], [0.374, 0.839, 8.102], [5.658, 10.327, 8.155], [10.988, 10.014, 1.11]], "La": [[8.29, 0.196, 10.783], [7.798, 10.334, 2.888], [1.011, 3.454, 0.882], [9.096, 3.413, 1.706], [9.406, 3.253, 8.515], [5.098, 5.646, 8.374], [6.443, 3.201, 11.077], [6.072, 2.218, 7.481], [2.044, 8.142, 1.153], [5.714, 2.426, 3.07], [1.582, 5.398, 3.51], [4.498, 5.486, 1.717], [10.365, 7.481, 4.779], [8.985, 10.654, 6.632], [6.739, 7.967, 5.364], [7.901, 4.818, 5.639], [1.149, 6.149, 10.21], [5.581, 8.872, 11.188], [10.833, 2.678, 4.788], [1.016, 4.859, 7.088], [2.63, 0.222, 2.128], [2.942, 2.225, 9.758], [2.558, 1.757, 5.787], [3.266, 7.771, 5.74]], "N": [[4.761, 11.431, 6.855], [9.321, 8.489, 9.444], [11.041, 10.63, 7.984], [1.161, 8.569, 9.829], [6.731, 0.44, 4.327], [10.419, 5.635, 9.152], [7.019, 9.447, 7.35], [0.024, 7.044, 2.875], [1.723, 1.334, 0.189], [5.031, 9.385, 4.451], [2.218, 0.77, 8.068], [5.196, 6.147, 6.029], [10.659, 10.802, 10.991], [8.717, 6.67, 0.669], [6.011, 7.593, 2.029]], "O": [[6.197, 10.774, 9.799], [4.032, 4.392, 3.737], [7.922, 9.568, 0.463], [1.116, 10.078, 1.821], [6.445, 7.39, 9.468], [7.613, 1.865, 9.36], [11.11, 1.7, 9.474], [0.888, 0.736, 3.904], [3.628, 7.581, 10.765], [8.46, 7.067, 7.209], [7.215, 4.291, 7.776], [8.421, 2.936, 3.951], [8.233, 6.42, 3.73], [2.168, 9.629, 6.713], [10.198, 4.616, 6.156], [8.582, 9.22, 4.728], [10.107, 10.474, 2.536], [11.259, 3.802, 2.771], [11.14, 7.864, 7.121], [9.604, 0.493, 4.593], [1.443, 3.705, 5.14], [3.991, 9.654, 1.56], [6.824, 4.734, 1.782], [11.254, 9.786, 5.204], [2.24, 5.545, 0.98], [10.693, 8.334, 0.578], [2.954, 6.879, 8.132], [4.524, 3.053, 1.075], [8.629, 4.036, 10.773], [3.773, 3.63, 6.726], [3.322, 7.373, 3.097], [10.93, 5.359, 0.409], [0.109, 2.105, 6.895], [4.972, 3.381, 9.356], [1.775, 4.133, 9.388], [6.029, 3.368, 5.265], [10.471, 2.041, 0.611], [4.018, 9.57, 8.701], [1.409, 6.503, 5.477], [8.324, 1.743, 6.583], [7.389, 1.561, 1.129], [4.014, 0.855, 4.068]]}}, "run_times": ["melt and quench on the learned potential PET-MAD-S 1.6 (with VASP's single points, to correct its pressure), 6 runs (100 to 102 atoms): 6,630 to 7,653 s each on 4 vCPUs (AMD EPYC).", "r²SCAN+rVV10 relaxation in VASP, 6 runs (100 to 102 atoms): 442 to 1,111 s each on 16 vCPUs (AMD EPYC, Intel Xeon).", "r²SCAN response to a field in VASP, 4 runs (100 to 102 atoms): 1,927 to 4,717 s each on 16 vCPUs (AMD EPYC, Intel Xeon).", "r²SCAN+rVV10 force constants in VASP, 4 runs (100 to 102 atoms): 806 to 1,756 s each on 16 vCPUs (AMD EPYC, Intel Xeon).", "r²SCAN+rVV10 elastic constants in VASP, 6 runs (100 to 102 atoms): 2,062 to 4,326 s each on 16 vCPUs (AMD EPYC).", "HSE06 levels in VASP, 4 runs (100 to 102 atoms): 271 to 478 s each on 16 vCPUs (AMD EPYC, Intel Xeon).", "r²SCAN optical spectrum in VASP, 4 runs (100 to 102 atoms): 1,029 to 1,583 s each on 16 vCPUs (AMD EPYC, Intel Xeon)."]}